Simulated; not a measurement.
{"formula": "BaVO2(SeO3)F", "space_group": "Pbca", "property": "orbital make-up of the electronic states", "method": {"name": "r²SCAN, with Löwdin's projections of the states", "program": "our DFT code", "known_error": "In our tests on 61 crystals, our DFT code and VASP agreed within 0.05 eV on a centre and 1 point on a share nine times in ten, but another choice of orbitals often changes a share by 10 to 60% of itself, and typically moves a centre by 0.1 eV, or by 0.3 for an early metal's d and 0.7 for a metal's p."}, "notes": ["Our DFT code projects the states on free atoms' orbitals, made orthogonal by Löwdin's method, and our own script averages over energy, so counts and shares are approximate.", "A shell's centre is the mean energy of the middle 80% of its filled states, over all its element's atoms, and its marks are the means around their 10% and 90% points. Its count includes its share of the bonds, so a formally empty shell has one too.", "What a shell has below the lowest energy that is counted, as in the 2s bands of N, O and F, is left out, so its count can be short.", "Energies are from the valence-band top, and states are counted down to −12 eV, or −17 for Ba 5p. A shell may have gaps between its marks, so its centre is a mean and needn't be a level. Weight in a distant band can pull a mark far out, and the centre too.", "The shares of the highest filled and the lowest empty state are means over any states that are degenerate with them. Those within 0.3 eV can differ, since a flatter band nearby can outweigh that state.", "The rest of the states lies in shells that aren't named, such as most elements' outer s, or in no orbital, as between the atoms. Most metals' empty p shells aren't projected on, so their neighbours' counts and shares take in part of that weight.", "The empty d shell of Ba is projected on for the shares, and not for the counts.", "The d shell of Ba is wide enough to take in part of the neighbours' states, so its weight in the filled states can be too high.", "These states are calculated without spin–orbit coupling, which would split Ba 5p and Se 4p.", "The remaining notes are on the crystal's structure and ground state.", "In our tests on thirteen oxides of pentavalent V, the gap in r²SCAN was from 13% narrower than the measured one to 30% wider, and more often wider."], "structure": {"cell": {"a": 8.394, "b": 13.133, "c": 10.134}, "sites": [["Ba", "8c", 0.1344, 0.187, 0.2324], ["V", "8c", 0.074, 0.5961, 0.9482], ["Se", "8c", 0.1748, 0.5805, 0.544], ["O", "8c", 0.0385, 0.0152, 0.3764], ["O", "8c", 0.129, 0.6026, 0.3878], ["O", "8c", 0.1451, 0.1467, 0.559], ["O", "8c", 0.1484, 0.6694, 0.8339], ["O", "8c", 0.2365, 0.046, 0.042], ["F", "8c", 0.0938, 0.7028, 0.0914]], "relaxed_in": "r²SCAN", "starting_structure": "a measured one from the Crystallography Open Database"}, "values": {"filled_shells": {"Ba 5p": {"electrons_per_atom": 5.9, "centre_eV": -9.75, "lower_mark_eV": -10.2, "upper_mark_eV": -8.5}, "V 3d": {"electrons_per_atom": 2.9, "centre_eV": -2.91, "lower_mark_eV": -4.7, "upper_mark_eV": -1.2}, "Se 4p": {"electrons_per_atom": 2.1, "centre_eV": -4.32, "lower_mark_eV": -6.2, "upper_mark_eV": -0.9}, "O 2p": {"electrons_per_atom": 4.8, "centre_eV": -2.11, "lower_mark_eV": -5.2, "upper_mark_eV": -0.4}, "F 2p": {"electrons_per_atom": 5.7, "centre_eV": -2.72, "lower_mark_eV": -4.1, "upper_mark_eV": -1.5}}, "shares_within_0.3_eV_of_the_valence_band_top_percent": {"O 2p": 82, "Se 4p": 6, "V 3d": 3, "F 2p": 2, "Ba 5d": 1, "the rest": 7}, "shares_within_0.3_eV_of_the_conduction_band_bottom_percent": {"V 3d": 69, "O 2p": 23, "Se 4p": 3, "F 2p": 1, "Ba 5d": 1, "the rest": 3}, "shares_of_the_highest_filled_state_percent": {"O 2p": 91, "Se 4p": 2, "V 3d": 1, "F 2p": 1, "Ba 5d": 1, "the rest": 3}, "shares_of_the_lowest_empty_state_percent": {"V 3d": 69, "O 2p": 21, "Se 4p": 4, "F 2p": 1, "Ba 5d": 1, "the rest": 4}}, "ground_state": {"method": "r²SCAN", "program": "our DFT code", "energy_above_hull_meV_per_atom": 0, "magnetic_order": "none"}, "notes_on_the_results": {"notes": ["The highest energy at which Ba 5p holds most of the states is −9.31 eV, and the next band begins 3.30 eV above that."]}, "run_times": {"this_property": ["Our DFT code, r²SCAN single point with density of states, 2 runs (72 atoms, 3×3×3 k-mesh, 210-point k-mesh for the density of states): 5.6 to 6.0 min each on 16 vCPUs (AMD EPYC).", "Of these, the runs added for the analysis of the shells (methods run: r²SCAN) used 89 vCPU-minutes.", "Of these, the runs added for the analysis of the band edges (methods run: r²SCAN) used 97 vCPU-minutes.", "A calculation may also rest on runs that weren't added for it."]}}